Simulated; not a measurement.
{"title": "A matched pair for the selective deposition of Mo: Mo(CO)₆, with nPrCOOH as the inhibitor, on TiN(100) and on SiO₂", "precursor": "Mo(CO)₆ [hexacarbonylmolybdenum]", "inhibitor": "nPrCOOH [butanoic acid]", "co-reactant": "H₂ [hydrogen]", "series": ["Selective deposition: each precursor, after nPrCOOH [butanoic acid], on two surfaces. The first is bare TiN(100), and the second is amorphous SiO₂ with 4.1 OH per nm²", "Selective deposition: Mo(CO)₆ [hexacarbonylmolybdenum], after each inhibitor, on two surfaces. The first is bare TiN(100), and the second is amorphous SiO₂ with 4.1 OH per nm²"], "method": "Plane-wave PAW DFT, on periodic slabs. Learned potentials quenched any glass and proposed the poses and paths, and r²SCAN+rVV10 refined the lowest, so it gives the structures, bond lengths and charges. The other functionals' energies are single points on those structures, with hybrids only where the slab has a gap. A lower pose or path may exist, and only a few sorts of first reaction were searched. On a layer those were up to three sorts at what is left of the surface, and one attack on the inhibitor.", "known_errors": "Such calculations failed our test of whether they predict a measured selectivity. A kinetic rule, which we fixed beforehand, turned their energies into a call of growth on one surface, on the other, or with no selectivity. It was right for 22 of 50 published cases (44%), where always saying “no selectivity” is right for 25. Of the 25 selective cases it got 6 and had 3 backwards, and it called 9 of the other 25 selective. Where all the functionals agreed it was right for 19 of 38. On 24 further cases it got 11, as does that same guess. This tests the slabs, the energies and that rule together, and says nothing of any one energy's accuracy. The simpler comparisons of rates that are given here weren't tested themselves, and neither they nor the methods' agreement should be read as a forecast of whether or where a film grows. Each surface is one small, ideal patch, which is taken to stay as it is. A rate is that of the most reactive site that was found, however scarce, so a face with few such sites can seem as reactive as one with many. Steps, grain boundaries, dirt, later reactions, the precursor's decomposition in the gas and the growth of nuclei are left out, so a ratio of first steps' rates isn't a film's selectivity. This method's transition states missed our check against measurements: r²SCAN+rVV10 put 18 of 19, mostly of small molecules on silicon and metals, lower against the gas than experiments do, and was off by 0.38 eV on average (76% of their mean size, or 3.7 decades in a rate at 250 °C), and rev-vdW-DF2 by 0.30 eV (59%). A second check judged r²SCAN+rVV10's mean errors by pass marks that we fixed beforehand. Its measurements are mostly of small molecules, and its desorptions mostly of weakly bound ones, near 200 K. The 55 free-energy barriers to desorption from metals were 22% off, mostly too high, which passes, but is no better than guessing one value for all (rev-vdW-DF2 was 30% off, mostly too low, and misses). Without Au and Ag r²SCAN+rVV10's error is 32%, which would miss. The 31 on bare oxides and graphite were 18% off, which passes (rev-vdW-DF2 was 29% off, and misses). The 20 prefactors of desorption were 1.5 decades off, mostly too high, which only just passes, but is no better than guessing one value for all. The 16 free-energy barriers to a first reaction on metals were 26% off, mostly too low, which misses (rev-vdW-DF2 was 26% off, mostly too low, and misses). The 14 free-energy barriers to a layer's decomposition on metals were 51% off, mostly too high, which misses, and is no better than guessing one value for all (rev-vdW-DF2 was 50% off, and misses). The worst was four times too high, in a perfect layer that left its fragments no free site, and 3 more layers gave no value. The 10 chances that a precursor reacts at a collision were 4.2 decades off, too high in 8, which misses, and is no better than guessing one value for all (rev-vdW-DF2 was 4.0 decades off, too high in 8, and misses). About half of those references are our estimates from the dose that saturates a face, whereas the calculation is for its best site. The 12 chances that H₂ or CH₄ reacts at a collision with a metal were 1.6 decades off, too high in 12, which passes (rev-vdW-DF2 was 1.0 decades off, too high in 10, and passes). The 43 full layers' densities were 27% off, which misses. On metals the outcome was right for 42 of 43 molecules that react on heating, and 18 of 27 that leave whole, which misses. Another 5 of its slowest cases hadn't ended. No rate was checked for a precursor of Mo, Ru or Hf, on a native oxide, or for any precursor on a layer. The SiO₂ slab isn't in its lowest form. The values here count from the slab as it was prepared, unless they say otherwise.", "definitions": "Energies are electronic ones, in eV, with no zero-point term. A binding energy, a top and a reaction energy count from the surface and the molecule apart, and are negative where they lie lower. A reaction's top is its highest saddle, or what stands in for one, and its products may lie higher still. Its barrier is that top above the whole molecule's bound state, as it's given. No barrier was searched between that state and the gas or a path's start, so the desorption barrier is taken as the binding's size. A reaction's values are those of the site where its path was followed, and its product may lie lower at another. A table of the fastest reaction's rates takes each method's own fastest at each temperature. But on a layer each reaction's way in from the gas was followed too, and gives the top where it's the harder step. A layer's loss counts from the intact layer, with any co-reactant apart. It's that of one of the better-held molecules, so a weaker one may go sooner, and the last ones later. A method that has no value for it is given r²SCAN+rVV10's in the fates. Those and the uptakes are a freshly dosed layer's, before any co-reactant. A star marks what is bound to the surface, and ·H a molecule or ligand that has taken up a hydrogen.", "rates": {"about": "Rates are by transition-state theory, from each named method's energies on r²SCAN+rVV10's structures, with a value for each temperature. The spread is the range of the methods' logarithms. rev-vdW-DF2 and optB88-vdW are close kin, so their agreement shows little. Gases are ideal, with their translation, rigid rotation, symmetry number and spin. Calculated vibrations are r²SCAN+rVV10's harmonic ones, of the whole molecule and of the surface's light atoms that it engages. A small imaginary one counts as real, and any under 50 cm⁻¹ is raised to that. Estimated vibrations come from a rule of ours, which turns a gas's rigid motions into soft vibrations and is fitted to calculated ones, so their prefactors are only typical ones. On 919 calculated states, most of them outside that fit, it misses the free energy's thermal part by 12% on average (about 13-fold in a rate at 280 °C), and by far more with bulky ligands, so it's shifted to match a like calculated state where there is one. For a bulky precursor that is bonded or reacting on an insulator's layer, that shift instead comes from fits of ours to how tightly its structure is held, made on about 4,000 calculated states. With each face left out in turn, they miss those states' thermal part by 5% on average (about threefold in a rate at 250 °C). They're less sure in the most crowded states, and at a top that is no saddle. On a conductor's layer the same fits are used, and are less sure, since they were made on insulators. They're corrected there by half of their mean miss on the clean face, for that precursor or else for others. Every site is taken to cover 0.2 nm², to match the calculated one, to ignore its neighbours and to trap each molecule that strikes it while it's empty. Desorption follows from that by detailed balance. “At once” marks a constant over kT/h, about 10¹³ s⁻¹, where this theory fails and no spread is given. A reaction's rate is how fast an unreacted site is converted for good, if that were its only reaction. A product can fall back until its by-product leaves, or until a further step uses it up, which is assumed to take a second. Only the time that a site spends unreacted is counted, so a rate can exceed that step's. A layer's group that leaves as a molecule counts as lost only once it's in the gas. An H atom that splits off an arriving molecule on a metal is assumed not to return. The rate includes the wait for a molecule, so it can't exceed the collisions, and methods that all reach that limit may still differ on the barrier. Tunnelling, other conformers and a weakly bound molecule's free gliding are left out, so the spread isn't the whole error. These are single steps on an ideal face, and not rates of growth.", "celsius": [150, 250, 350], "pressures_Pa": {"precursor": 10, "inhibitor": 100, "co-reactant": 100}}, "surfaces": {"TiN(100)": {"is": "bare TiN(100)", "work_function_eV": {"r²SCAN+rVV10": 2.79}}, "SiO₂": {"is": "amorphous SiO₂ with 4.1 OH per nm²", "note": "This is one patch of 1.5 nm² of one glass, whose sites differ from each other and from other patches'. It has strained small rings, and hollows about 5 Å deep.", "slab's_band_edges_from_the_vacuum_eV": {"r²SCAN+rVV10": {"highest_filled": -8.15, "lowest_empty": -1.93}, "HSE06-D3(BJ)": {"highest_filled": -9.09, "lowest_empty": -1.75}}}}, "precursor_on_the_clean_surfaces": {"TiN(100)": {"whole_molecule": {"held_by": "2 bonds between its C and the face's Ti and 4 bonds between its O and the face's Ti", "shortest_distances_Å": {"its C to the face's Ti": 2.12, "its O to the face's Ti": 2.11}, "its_most_stretched_bond": "Mo–C, by 9%", "bader_charge_of_the_bound_molecule_e": -1.31, "binding_energy_eV": {"r²SCAN+rVV10": -1.66, "rev-vdW-DF2": -1.1, "optB88-vdW": -1.33, "spread": "0.56 eV (34%)"}, "vibrations": "calculated", "desorption": {"log10_prefactor_per_second_at_250_C": 19.5, "log10_rate_constant_per_second": {"r²SCAN+rVV10": [0.3, 4.0, 6.5], "rev-vdW-DF2": [7.0, 9.4, 11.0], "optB88-vdW": [4.2, 7.2, 9.1], "spread": [6.7, 5.4, 4.5]}}}, "fastest_reaction_by_r²SCAN+rVV10_at_250_C": {"equation": "Mo(CO)₆ → Mo(CO)₅* + CO* (one of its paths)", "doubts": ["Some of these results are doubtful; see the notes after them."], "sort": "scission of its Mo–CO bond", "lengths_at_its_top_Å": {"Mo–C, parting": 2.5}, "bader_charge_of_the_gas's_atoms_at_its_end_e": -1.59, "reaction_energy_eV": {"r²SCAN+rVV10": -2.49, "rev-vdW-DF2": -1.81, "optB88-vdW": -2.11, "spread": "0.68 eV (27%)"}, "vibrations": "calculated", "log10_prefactor_per_second_at_250_C": 13.7, "notes_on_the_results": {"doubts": ["Its saddle is DFT's version of a proposed path's top, and wasn't joined to the reactants and the product, so a higher one may lie on the way.", "Its reaction energy is that of a lower form of the product, to which no way was calculated."]}}, "other_reactions": [{"equation": "Mo(CO)₆ → MoC₆O₆*, with new covalent bonds", "no_result": "DFT followed it, but its top, its product or its rate was unsound, so its values are left out. As calculated it wasn't clearly faster than those that are given, though it might be."}, {"equation": "Mo(CO)₆ → Mo(CO)₅* + CO* (one of its paths)", "doubts": ["Some of these results are doubtful; see the notes after them."], "r²SCAN+rVV10": {"reaction_energy_eV": -2.49}, "notes_on_the_results": {"doubts": ["Its saddle is very loose, or another motion's.", "Its reaction energy is that of a lower form of the product, to which no way was calculated."]}}]}, "SiO₂": {"cell": "1.45 nm², 101 atoms before the gas, 1×1 k-points and 540 eV", "whole_molecule": {"held_by": "2 hydrogen bonds between its O and the face's H", "shortest_distances_Å": {"its O to the face's H": 1.9}, "bader_charge_of_the_bound_molecule_e": 0.0, "binding_energy_eV": {"r²SCAN+rVV10": -0.76, "rev-vdW-DF2": -0.64, "optB88-vdW": -0.95, "HSE06-D3(BJ)": -0.89, "ωB97M-V": -0.78, "spread": "0.31 eV (41%)"}, "vibrations": "calculated", "desorption": {"log10_prefactor_per_second_at_250_C": 17.6, "log10_rate_constant_per_second": {"r²SCAN+rVV10": [9.9, 11.4, 12.3], "rev-vdW-DF2": [11.3, 12.5, "at once"], "optB88-vdW": [7.5, 9.5, 10.8], "HSE06-D3(BJ)": [8.3, 10.1, 11.3], "ωB97M-V": [9.6, 11.1, 12.2], "spread": [3.8, 3.0, null]}}}, "fastest_reaction_by_r²SCAN+rVV10_at_250_C": {"equation": "Mo(CO)₆ → Mo(CO)₅* + CO", "sort": "loss of its CO to the gas", "lengths_at_its_top_Å": {"Mo–C, parting": 3.02, "Mo–O, forming": 2.88}, "reaction_energy_with_the_by_product_in_the_gas_eV": {"r²SCAN+rVV10": 0.25, "rev-vdW-DF2": 0.41, "optB88-vdW": 0.06, "HSE06-D3(BJ)": 0.16, "ωB97M-V": 0.05, "spread": "0.36 eV (144%)"}, "desorption_barrier_of_the_by_product_eV": {"r²SCAN+rVV10": 0.11, "rev-vdW-DF2": 0.09, "optB88-vdW": 0.14, "HSE06-D3(BJ)": 0.12, "ωB97M-V": 0.11, "spread": "0.05 eV (45%)"}, "vibrations": "calculated", "log10_prefactor_per_second_at_250_C": 13.3}}}, "inhibitor_on_the_clean_surfaces": {"TiN(100)": {"whole_molecule": {"held_by": "1 bond between its O and the face's Ti and 1 hydrogen bond between its H and the face's N", "shortest_distances_Å": {"its O to the face's Ti": 2.18, "its H to the face's N": 1.58}, "its_most_stretched_bond": "O–H, by 9%", "bader_charge_of_the_bound_molecule_e": -0.14, "binding_energy_eV": {"r²SCAN+rVV10": -1.34, "rev-vdW-DF2": -1.14, "optB88-vdW": -1.27, "spread": "0.20 eV (15%)"}, "vibrations": "calculated", "desorption": {"log10_prefactor_per_second_at_250_C": 18.0, "log10_rate_constant_per_second": {"r²SCAN+rVV10": [2.4, 5.4, 7.4], "rev-vdW-DF2": [4.9, 7.4, 9.1], "optB88-vdW": [3.3, 6.2, 8.1], "spread": [2.5, 2.0, 1.7]}}}, "fastest_reaction_by_r²SCAN+rVV10_at_250_C": {"equation": "nPrCOOH → C₄H₇O₂* + H*, by O–H scission, with the H going to the face's N", "doubts": ["Some of these results are doubtful; see the notes after them."], "sort": "scission of its O–H bond at the face's N", "lengths_at_its_top_Å": {"O–H, parting": 1.13, "H–N, forming": 1.41}, "bader_charge_of_the_gas's_atoms_at_its_end_e": -0.41, "reaction_energy_eV": {"r²SCAN+rVV10": -1.93, "rev-vdW-DF2": -1.62, "optB88-vdW": -1.78, "spread": "0.31 eV (16%)"}, "vibrations": "calculated", "notes_on_the_results": {"doubts": ["By r²SCAN+rVV10 at 250 °C its H could return within a second, so its rate holds only if that H is carried off."]}}}, "SiO₂": {"cell": "1.45 nm², 101 atoms before the gas, 1×1 k-points and 540 eV", "whole_molecule": {"held_by": "2 hydrogen bonds between its O and the face's H and 1 hydrogen bond between its H and the face's O", "shortest_distances_Å": {"its O to the face's H": 1.76, "its H to the face's O": 1.81}, "bader_charge_of_the_bound_molecule_e": 0.03, "binding_energy_eV": {"r²SCAN+rVV10": -1.33, "rev-vdW-DF2": -1.25, "optB88-vdW": -1.48, "HSE06-D3(BJ)": -1.36, "ωB97M-V": -1.31, "spread": "0.23 eV (17%)"}, "vibrations": "calculated", "desorption": {"log10_prefactor_per_second_at_250_C": 18.6, "log10_rate_constant_per_second": {"r²SCAN+rVV10": [3.9, 6.7, 8.6], "rev-vdW-DF2": [4.9, 7.5, 9.3], "optB88-vdW": [2.1, 5.2, 7.4], "HSE06-D3(BJ)": [3.5, 6.4, 8.4], "ωB97M-V": [4.1, 6.9, 8.8], "spread": [2.8, 2.3, 1.9]}}}, "fastest_reaction_by_r²SCAN+rVV10_at_250_C": {"equation": "OH* + nPrCOOH → C₄H₇O₂* + H₂O", "sort": "condensation of its O–H with the face's O–H group", "lengths_at_its_top_Å": {"O–H, parting": 1.15, "Si–O, parting": 1.78, "H–O, forming": 1.24, "Si–O, forming": 1.83}, "reaction_energy_with_the_by_product_in_the_gas_eV": {"r²SCAN+rVV10": -0.08, "rev-vdW-DF2": -0.03, "optB88-vdW": -0.2, "HSE06-D3(BJ)": -0.11, "ωB97M-V": -0.15, "spread": "0.17 eV"}, "the_same_with_the_product_settled_to_a_lower_form_which_the_rates_do_not_use_eV": {"r²SCAN+rVV10": -0.32, "rev-vdW-DF2": -0.32, "optB88-vdW": -0.47, "HSE06-D3(BJ)": -0.39, "ωB97M-V": -0.36, "spread": "0.15 eV (47%)"}, "desorption_barrier_of_the_by_product_eV": {"r²SCAN+rVV10": 0.62, "rev-vdW-DF2": 0.61, "optB88-vdW": 0.65, "HSE06-D3(BJ)": 0.62, "ωB97M-V": 0.54, "spread": "0.11 eV (18%)"}, "vibrations": "calculated", "log10_prefactor_per_second_at_250_C": 12.6}, "other_reactions": [{"equation": "nPrCOOH → C₄H₇O₂* + H*, by O–H scission, opening one of the face's Si–O bonds", "r²SCAN+rVV10": {"reaction_energy_eV": -0.87}, "notes_on_the_results": {"doubts": ["At 250 °C its product mostly falls back."]}}]}}, "inhibitor_layers": {"TiN(100)": {"form": "a layer of C₄H₇O₂ from nPrCOOH, held by O–Ti bonds (nPrCOOH → C₄H₇O₂* + ½ H₂)", "doubts": ["Some of these results are doubtful; see the notes after them."], "molecules_in_the_cell": 10, "molecules_per_nm2": 5.6, "height_Å": 6.8, "bonds_to_the_face": {"O–Ti": {"for_each_molecule": 2.0, "mean_Å": 2.05}}, "share_of_the_face_hidden_from_above": 0.98, "widest_opening_from_above_Å": 0.8, "widest_opening_with_one_missing_Å": 0.8, "energy_of_adding_the_first_eV": {"r²SCAN+rVV10": -2.63, "rev-vdW-DF2": -2.3, "optB88-vdW": -2.51, "spread": "0.33 eV (13%)"}, "loss_by_heat": {"equation": "C₄H₇O₂* → C₄H₇O* + O*", "doubts": ["An acid's layer on a metal may also decompose by C–H scission, which wasn't searched, and so may go far sooner than this.", "Some of these results are doubtful; see the notes after them."], "reaction_energy_eV": {"r²SCAN+rVV10": 2.12, "rev-vdW-DF2": 2.2, "optB88-vdW": 2.06, "spread": "0.14 eV (7%)"}, "vibrations": "calculated and estimated", "notes_on_the_results": {"doubts": ["By r²SCAN+rVV10 at 250 °C its product mostly falls back, so its rate of crossing is an upper limit on its decomposing by this path.", "In C₄H₇O₂* → C₄H₇O* + O* nothing was followed to the gas. Its products lie where the path ended, which may be far above their lowest places. So the molecule may decompose nearly as fast as it crosses that top.", "The layer is crowded, in that its weakest molecule gains 0.4 eV less than a lone one in r²SCAN+rVV10. Any one molecule's loss can relieve that, so a fast loss may only thin the layer."]}}, "notes_on_the_results": {"doubts": ["The program warned of the cell with 1 molecule (density in vacuum).", "The program warned of the cell with 2 molecules (density in vacuum).", "The program warned of the cell with 3 molecules (density in vacuum).", "The program warned of the cell with 4 molecules (density in vacuum).", "The program warned of the cell with 6 molecules (density in vacuum).", "The program warned of the cell with 7 molecules (density in vacuum).", "The program warned of the cell with 8 molecules (density in vacuum).", "The program warned of the cell with 9 molecules (density in vacuum).", "The program warned of the cell with 10 molecules (density in vacuum).", "The program warned of the cell with 11 molecules (density in vacuum)."]}}, "SiO₂": {"form": "a layer of C₄H₇O₂ from nPrCOOH, held by O–Si bonds, in place of some of the face's OH (nPrCOOH + OH* → C₄H₇O₂* + H₂O)", "molecules_in_the_cell": 5, "molecules_per_nm2": 3.4, "height_Å": 3.8, "bonds_to_the_face": {"O–Si": {"for_each_molecule": 1.0, "mean_Å": 1.64}}, "hydrogen_bonds": {"the face's O–H to its O": {"for_each_molecule": 0.2, "mean_Å": 1.76}}, "share_of_the_face_hidden_from_above": 0.82, "widest_opening_from_above_Å": 2.8, "widest_opening_with_one_missing_Å": 3.6, "face's_protons_left_in_the_cell": {"O–H": 1}, "energy_of_adding_the_first_eV": {"r²SCAN+rVV10": -0.29, "rev-vdW-DF2": -0.31, "optB88-vdW": -0.46, "HSE06-D3(BJ)": -0.38, "ωB97M-V": -0.34, "spread": "0.17 eV (59%)"}, "loss_by_heat": {"equation": "C₄H₇O₂* + H* → C₃H₈ + CO₂*", "doubts": ["The step C₄H₇O₂* + H* → nPrCOOH uses up a cell's 1 remaining acidic H, so by itself it can take at most 1 of its 5 molecules, and only thins the layer.", "The step C₄H₇O₂* + H* → C₃H₈ + CO₂* uses up a cell's 1 remaining acidic H, so by itself it can take at most 1 of its 5 molecules, and only thins the layer.", "Some of these results are doubtful; see the notes after them."], "reaction_energy_with_the_by_product_in_the_gas_eV": {"r²SCAN+rVV10": 1.91, "rev-vdW-DF2": 1.82, "optB88-vdW": 1.98, "HSE06-D3(BJ)": 1.92, "ωB97M-V": 1.94, "spread": "0.16 eV (8%)"}, "vibrations": "estimated", "notes_on_the_results": {"doubts": ["A stretch of its way has no located saddle, and a higher one may lie there.", "The layer is crowded, in that its weakest molecule gains 0.3 eV less than a lone one in r²SCAN+rVV10. Any one molecule's loss can relieve that, so a fast loss may only thin the layer."]}}, "loss_by_H₂": {"equation": "C₄H₇O₂* + H₂ → nPrCOOH + H*", "doubts": ["Some of these results are doubtful; see the notes after them."], "reaction_energy_with_the_by_product_in_the_gas_eV": {"r²SCAN+rVV10": 1.33, "rev-vdW-DF2": 1.16, "optB88-vdW": 1.44, "HSE06-D3(BJ)": 1.15, "ωB97M-V": 1.36, "spread": "0.29 eV (22%)"}, "vibrations": "calculated", "log10_rate_per_molecule_per_second": {"r²SCAN+rVV10": [-14.5, -11.1, -8.9], "rev-vdW-DF2": [-14.3, -11.0, -8.8], "optB88-vdW": [-15.1, -11.6, -9.3], "HSE06-D3(BJ)": [-14.5, -11.1, -8.9], "ωB97M-V": [-16.5, -12.8, -10.2], "spread": [2.2, 1.8, 1.4]}, "notes_on_the_results": {"doubts": ["Another proposed path, which might be lower, came to nothing in DFT.", "One of its bonds parts where no saddle was located, so its saddle is that of another stage.", "The layer is crowded, in that its weakest molecule gains 0.3 eV less than a lone one in r²SCAN+rVV10. Any one molecule's loss can relieve that, so a fast loss may only thin the layer."]}}}}, "precursor_on_a_full_layer": {"TiN(100)": {"cell": "1.78 nm², with 290 atoms in the slab and its layer, 2×2 k-points and a cutoff of 540 eV", "not_searched": ["The clean face's reaction Mo(CO)₆ → MoC₆O₆*, with new covalent bonds wasn't searched here."], "whole_molecule": {"held_by": "no bond or hydrogen bond, going by distances", "shortest_distances_Å": {"its O to an inhibitor's H": 2.53}, "height_of_its_Mo_above_the_undisturbed_layer's_highest_heavy_atom_Å": 2.8, "bader_charge_of_the_bound_molecule_e": -0.04, "binding_energy_eV": {"r²SCAN+rVV10": -0.48, "rev-vdW-DF2": -0.37, "optB88-vdW": -0.61, "spread": "0.24 eV (50%)"}, "vibrations": "estimated", "desorption": {"log10_prefactor_per_second_at_250_C": 16.4, "log10_rate_constant_per_second": {"r²SCAN+rVV10": [12.0, "at once"], "rev-vdW-DF2": ["at once", "at once", "at once"], "optB88-vdW": [10.4, 11.6, 12.4]}}}}, "SiO₂": {"cell": "1.45 nm², with 156 atoms in the slab and its layer, 1×1 k-points and a cutoff of 540 eV", "whole_molecule": {"held_by": "no bond or hydrogen bond, going by distances", "shortest_distances_Å": {"its O to an inhibitor's H": 2.6}, "height_of_its_Mo_above_the_undisturbed_layer's_highest_heavy_atom_Å": -0.3, "bader_charge_of_the_bound_molecule_e": -0.02, "binding_energy_eV": {"r²SCAN+rVV10": -0.54, "rev-vdW-DF2": -0.46, "optB88-vdW": -0.74, "HSE06-D3(BJ)": -0.59, "ωB97M-V": -0.59, "spread": "0.28 eV (52%)"}, "vibrations": "estimated", "desorption": {"log10_prefactor_per_second_at_250_C": 16.4, "log10_rate_constant_per_second": {"r²SCAN+rVV10": [11.3, 12.3], "rev-vdW-DF2": [12.3, "at once", "at once"], "optB88-vdW": [8.9, 10.4, 11.3], "HSE06-D3(BJ)": [10.8, 11.9, 12.6], "ωB97M-V": [10.7, 11.8, 12.6]}}}, "fastest_reaction_by_r²SCAN+rVV10_at_250_C": {"equation": "[C₄H₇O₂]* + Mo(CO)₆ → [C₄H₇O₂]Mo(CO)₅* + CO, where the inhibitor's group is in square brackets", "doubts": ["Some of these results are doubtful; see the notes after them."], "sort": "an attack at a lone pair of the inhibitor's O", "lengths_at_its_top_Å": {"Mo–C, parting": 2.82, "Mo–O, forming": 2.63}, "reaction_energy_with_the_by_product_in_the_gas_eV": {"r²SCAN+rVV10": 0.09, "rev-vdW-DF2": 0.18, "optB88-vdW": -0.19, "HSE06-D3(BJ)": 0.07, "ωB97M-V": -0.08, "spread": "0.37 eV"}, "desorption_barrier_of_the_by_product_eV": {"r²SCAN+rVV10": 0.1, "rev-vdW-DF2": 0.09, "optB88-vdW": 0.14, "HSE06-D3(BJ)": 0.12, "ωB97M-V": 0.12, "spread": "0.05 eV (50%)"}, "vibrations": "calculated and estimated", "log10_prefactor_per_second_at_250_C": 12.8, "notes_on_the_results": {"doubts": ["Its saddle wasn't followed down to the reactants and the products."]}}, "other_reactions": [{"equation": "Mo(CO)₆ → Mo(CO)₅* + CO", "r²SCAN+rVV10": {"reaction_energy_with_the_by_product_in_the_gas_eV": 0.78}}]}}, "precursor_on_a_layer_with_one_molecule_missing": {"SiO₂": {"cell": "1.45 nm², with 145 atoms in the slab and its layer, 1×1 k-points and a cutoff of 540 eV", "whole_molecule": {"held_by": "no bond or hydrogen bond, going by distances", "shortest_distances_Å": {"its C to an inhibitor's O": 2.99}, "height_of_its_Mo_above_the_undisturbed_layer's_highest_heavy_atom_Å": -0.9, "bader_charge_of_the_bound_molecule_e": -0.02, "binding_energy_eV": {"r²SCAN+rVV10": -0.71, "rev-vdW-DF2": -0.62, "optB88-vdW": -0.89, "HSE06-D3(BJ)": -0.76, "ωB97M-V": -0.73, "spread": "0.27 eV (38%)"}, "vibrations": "estimated", "desorption": {"log10_prefactor_per_second_at_250_C": 16.4, "log10_rate_constant_per_second": {"r²SCAN+rVV10": [9.3, 10.7, 11.6], "rev-vdW-DF2": [10.3, 11.5, 12.3], "optB88-vdW": [7.2, 8.9, 10.1], "HSE06-D3(BJ)": [8.7, 10.2, 11.2], "ωB97M-V": [9.0, 11.4]}}}, "fastest_reaction_by_r²SCAN+rVV10_at_250_C": {"equation": "[C₄H₇O₂]* + Mo(CO)₆ → [C₄H₇O₂]Mo(CO)₅* + CO, where the inhibitor's group is in square brackets", "doubts": ["Its way in between the inhibitors wasn't followed all the way from the gas, and may have a higher point.", "Its by-product was started where a simple model of dispersion holds it well, so it may bind more strongly elsewhere on the surface.", "Some of these results are doubtful; see the notes after them."], "sort": "an attack at a lone pair of the inhibitor's O", "lengths_at_its_top_Å": {"Mo–C, parting": 2.85, "Mo–O, forming": 2.69}, "vibrations": "calculated and estimated", "log10_prefactor_per_second_at_250_C": 13.1, "notes_on_the_results": {"doubts": ["Its saddle wasn't followed down to the reactants and the products."]}}, "other_reactions": [{"equation": "Mo(CO)₆ → Mo(CO)₅* + CO"}]}}, "comparison": {"about": "These are calculated steps on ideal slabs, and no forecast of whether or where a film grows, even where the methods agree. A rule that we built on such steps called 22 of 50 published cases of selective deposition rightly (44%), where always saying “no selectivity” gets 25. What follows comes from the same states as the rates above. The precursor's uptake is how often an empty site gains it for at least a second. Where the bound molecule stays that long, every collision is assumed to count, less any that a calculated saddle before that state turns back. Otherwise it's the collisions times the chance of its likeliest reaction that leaves its central atom there. It has a range where a product can fall back or carry that atom off, or where the whole molecule, if it ignored its neighbours, would fill most sites but leaves within a second, as the further step that uses that state up takes a second or no time. Where r²SCAN+rVV10 has a by-product leave within that second, its calculated exit is the further step, and gives no range. By our own criterion the inhibitor stays where a lone molecule takes the layer's form within 100 s at 100 Pa, and then can't return to the gas within a second. A form that loses an H to a metal, or an acidic one to a bare metallic nitride's N or a metal's adsorbed O (whose hop to the metal is assumed), stays instead unless it's over 0.2 eV uphill in free energy, with that H adsorbed or gone as H₂ at 0.1 Pa, and always where we lack the H's energy. The layer is then taken to be complete, unless heat removes one of its molecules, or takes one over the top of a scission on a metal (other than a β hydrogen's), within a second, which may only thin it, and the precursor then has no rate. Nor has it where a form that wouldn't last crosses such a top, or loses one of two fragments other than H, sooner than it returns to the gas. Otherwise, where no form stays the surface is taken to be clean, though a few molecules may still break there, and where only another form does, whose layer wasn't calculated, the precursor has no rate. A layer is full by our own cut-off on what a further molecule gains, and a missing molecule's site is as it was before the inhibitor came. Further bonds, cross-links and reactions of a molecule's leftover ligands are left out, and only a few sorts of loss were searched. A form that has given off a by-product is assumed not to return, though on a hydroxylated oxide it might, by taking a neighbouring OH's proton.", "the_inhibitor's_fate": {"TiN(100)": {"note": "These leave out a possible way of decomposing, which wasn't searched.", "r²SCAN+rVV10": ["stays", "stays", "stays"], "rev-vdW-DF2": ["stays", "stays", "stays"], "optB88-vdW": ["stays", "stays", "stays"]}, "SiO₂": {"r²SCAN+rVV10": ["stays", "stays unless it decomposes", "stays unless it decomposes"], "rev-vdW-DF2": ["stays unless it decomposes", "stays unless it decomposes", "stays unless it decomposes"], "optB88-vdW": ["stays", "stays unless it decomposes", "stays unless it decomposes"], "HSE06-D3(BJ)": ["stays", "stays unless it decomposes", "stays unless it decomposes"], "ωB97M-V": ["stays", "stays unless it decomposes", "stays unless it decomposes"]}}, "log10_of_the_precursor's_uptake_on_TiN(100)_over_that_on_SiO₂": {"without the inhibitor": {"r²SCAN+rVV10": [9.9, 8.8, 7.8], "rev-vdW-DF2": [11.5, "7.5 to 9.5", "3.9 to 7.8"], "optB88-vdW": [6.4, "3.2 to 6.1"]}}, "at_250_C": {"the inhibitor": "By r²SCAN+rVV10, on TiN(100) the inhibitor stays, and on SiO₂ it stays unless it decomposes. On TiN(100) the layer's form lasts only if the H that it loses is carried off. On TiN(100) the layer may decompose far sooner than calculated, by a scission that wasn't searched. On TiN(100) no rate is given for the layer's loss by H₂. On SiO₂ no path was found for a loss by heat (C₄H₇O₂* + H* → nPrCOOH), but its energy is only +1.6 eV, so heat may thin the layer.", "without the inhibitor": "By r²SCAN+rVV10, on TiN(100) the precursor is taken up by reacting (Mo(CO)₆ → Mo(CO)₅* + CO* (one of its paths)), at about 10^4 s⁻¹. On TiN(100) part of that reaction's way has no calculated top, so the rate may be too high. On SiO₂ the precursor is taken up by reacting (Mo(CO)₆ → Mo(CO)₅* + CO), at about 10^-5 s⁻¹. Its calculated uptake is at least tenfold faster on TiN(100) by all 3 methods."}}, "run_times": {"about": "Measured hours of all the calculations that this pair draws on, most of which other records share. A card is a GPU.", "programs": ["dft", "dft", "PET-MAD-S 1.6.0", "dft-python", "simple-dftd3 1.7"], "r²SCAN+rVV10": {"core_hours": 3728.35}, "rev-vdW-DF2": {"core_hours": 286.03}, "optB88-vdW": {"core_hours": 299.27}, "HSE06-D3(BJ)": {"core_hours": 90.8, "card_hours": 0.05}, "ωB97M-V": {"core_hours": 289.8, "card_hours": 0.11}, "searches, and other runs": {"core_hours": 1255.21, "card_hours": 0.31}}}